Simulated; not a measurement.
{"formula": "Cd2SiO4", "space_group": "Fddd", "property": "quasiparticle band gap", "method": {"name": "G₀W₀ from r²SCAN, without phonons or spin–orbit coupling, but for the values that name the coupling", "program": "dft", "known_error": "In our tests on 25 oxides such as SnO₂, CaO and LaAlO₃, G₀W₀ from r²SCAN missed 12 measured band gaps by 0.4 eV on average, either way, and lay 0.3 above 13 edges of absorption."}, "notes": ["For the gap with spin–orbit coupling, each band edge is moved as the coupling moves it in r²SCAN.", "Excitons absorb light below this gap: by some tens of meV in a covalent semiconductor, by up to several tenths of an eV in an oxide, and by 1 to 4 eV where molecular ions or separate groups, such as NO₂⁻ or VO₄³⁻, hold them.", "The DFT code gives the quasiparticle levels, and our own scripts extrapolate them in plane waves and k-points and interpolate them onto a denser mesh of k-points.", "Coordinates of k are in the reciprocal axes of the conventional cell."], "caution": "Some of these results are doubtful; see the notes after them.", "structure": {"origin_choice": 2, "cell": {"a": 6.013, "b": 9.815, "c": 11.871}, "sites": [["Cd", "16f", 0.125, 0.4407, 0.125], ["Si", "8a", 0.125, 0.125, 0.125], ["O", "32h", 0.0306, 0.2709, 0.4488]], "relaxed_in": "r²SCAN", "starting_structure": "a calculated one from the Materials Project"}, "values": {"band_gap_eV": 3.8, "gap_type": "indirect", "valence_top_at": "near k = (0, 0, 0.71)", "conduction_bottom_at": "Γ", "least_direct_gap_eV": 3.94, "least_direct_gap_at": "Γ", "numerical_error_eV": 0.09, "quasiparticle_weight_at_valence_top": 0.78, "quasiparticle_weight_at_conduction_bottom": 0.84, "gap_between_the_same_states_in_r²SCAN_eV": 2.18, "gap_between_the_same_states_with_bare_exchange_eV": 11.1, "band_gap_with_spin_orbit_eV": 3.8, "least_direct_gap_with_spin_orbit_eV": 3.94}, "ground_state": {"method": "r²SCAN", "program": "dft", "energy_above_hull_meV_per_atom": 0, "band_gap_eV": 2.18, "magnetic_order": "none"}, "notes_on_the_results": {"notes": ["Those differ slightly, which adds to the error of any difference between the runs, and can by itself fail a check.", "On 45 k-points, with the screening and the empty bands cut off at 100 eV, G₀W₀'s gap is an unconverged 3.32 eV. Extrapolating the mesh, from 24 and 45 points, changes that by −0.03 eV. Extrapolating the basis, by runs with harder PAW files and cutoffs of up to 260 eV on a coarser mesh, and by a remainder that is fitted to higher cutoffs in small cells, changes it by +0.51 eV. The numerical error is about ±0.09 eV, mostly from the basis.", "Spin–orbit coupling changes r²SCAN's gap by under 0.02 eV."]}, "run_times": {"this_property": ["G₀W₀@r²SCAN quasiparticle energies with their ground state, 2 runs (14 atoms, 466 bands, 100 eV screening cutoff): 8 s (3 k-points) and 28 s (24 k-points) on 4 vCPUs (AMD EPYC).", "G₀W₀@r²SCAN quasiparticle energies with their ground state (14 atoms, 45 k-points, 466 bands, 100 eV screening cutoff): 19 s on 16 vCPUs (Intel Xeon).", "G₀W₀@r²SCAN quasiparticle energies with their ground state, 3 runs (14 atoms, 3 k-points): from 33 s (496 bands, 105 eV screening cutoff) to 10 min (1,735 bands, 260 eV screening cutoff) on 4 vCPUs (AMD EPYC), summing to 12 min.", "r²SCAN single point with band energies (14 atoms, 63 k-points, bands at 16 k-points): 8 s on 4 vCPUs (AMD EPYC).", "r²SCAN+SOC single point with band energies (14 atoms, 63 k-points, with a search for the band edges over many further k-points): 18 s on 16 vCPUs (AMD EPYC).", "Together these used 60 vCPU-minutes."]}}